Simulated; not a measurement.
{"formula": "SrY3In2", "space_group": "Pmc2_1", "property": "Bader charges", "method": {"name": "r²SCAN, with Bader's analysis of the density", "program": "our DFT code", "known_error": "In our tests on over 100 crystals, our DFT code's and VASP's mean charges of an element differed by 0.01 e in the median, and by about 0.3 e at most, in perchlorates, where our DFT code's match a calculation with all the electrons."}, "notes": ["Sites are numbered by element in the order of the structure's list, and are given only where an element's atoms differ by 0.05 e or more.", "A Bader charge is not an oxidation state: in a salt it's usually smaller, and in an alloy it also counts how the atoms share the space.", "Our own script averages the atoms' charges, and gives any maximum of the density on a bond between two like atoms of a non-metal or metalloid to those atoms.", "Electrons between the atoms, as in an electride, count as an atom's unless the density has a maximum there.", "The remaining notes are on the crystal's structure and ground state.", "r²SCAN can give a metal moments that are too large, or that the real one lacks, and can choose the wrong order."], "values": {"mean_charges_e": {"Sr": 1.13, "Y": 1.25, "In": -2.44}, "charges_of_unlike_sites_e": {"Y1": 1.3, "Y2": 1.28, "Y3": 1.17}, "mean_basin_volumes_Å3": {"Sr": 21.5, "Y": 21.5, "In": 47.4}}, "structure": {"cell": {"a": 5.433, "b": 9.514, "c": 6.994}, "sites": [["Sr", "2a", 0, 0.0163, 0], ["Y", "2a", 0, 0.3357, 0.276], ["Y", "2b", 0.5, 0.1755, 0.7303], ["Y", "2b", 0.5, 0.487, 0.0084], ["In", "2a", 0, 0.3404, 0.7559], ["In", "2b", 0.5, 0.1706, 0.2512]], "relaxed_in": "r²SCAN", "starting_structure": "a calculated one from the Alexandria database"}, "ground_state": {"method": "r²SCAN", "program": "our DFT code", "energy_above_hull_meV_per_atom": 56, "magnetic_order": "antiferromagnetic"}, "run_times": {"this_property": ["Our DFT code, r²SCAN single point with Bader charges (24 atoms, 140 k-points, spin-polarised): 3.1 min on 16 vCPUs (AMD EPYC)."]}}